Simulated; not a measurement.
{"formula": "AgTeO2(NO3)", "space_group": "Pbcn", "property": "relaxed structure and formation energy", "method": {"name": "r²SCAN", "program": "dft", "known_error": "On oxides and halides in our tests, it missed measured formation enthalpies by 0.07 eV per atom and volumes by 1% on average. Its competing phases and elements may have used one too. Put on one zero, their energies agreed within 0.13 meV per atom in nine of ten, but about one magnetic run in fifty ended in another state."}, "notes": ["A learned potential took the relaxation's first steps, and DFT finished it. No distortion of lower symmetry was looked for, except any that an order of spins or orbitals brings, so the crystal may be unstable against one.", "The values with spin–orbit coupling rest on a further run, with no atom moved. All the others leave it out.", "The hull is built from a list of measured and predicted phases of these elements, in the same method. Most of those were relaxed by a learned potential and then loosely by DFT, which in a few left the potential's cell as it was.", "In our tests the cohesive energies of 22 transition metals missed by 0.4 eV per atom on average, and a compound carries its elements' errors in proportion.", "A label such as O1 counts that element's sites, in the structure's order.", "The formation energy is relative to fcc Ag, N₂ molecules, trigonal Te and O₂ molecules.", "Our list of phases has no other structure of this formula, so none was compared.", "r²SCAN puts Cu's and Ag's filled d levels too high, so such a compound's gap is typically 0.8 to 1.5 eV too narrow, and can close."], "caution": "Some of these results are doubtful; see the notes after them.", "values": {"formation_energy_eV_per_atom": -0.59, "energy_above_hull_meV_per_atom": 15, "cohesive_energy_eV_per_atom": 3.61, "band_gap_eV": 2.46, "gap_is_direct": true, "least_direct_gap_eV": 2.46, "density_g_per_cm3": 5.22, "volume_Å3_per_atom": 13.11, "magnetic_order": "none", "formation_energy_with_spin_orbit_eV_per_atom": -0.582, "band_gap_with_spin_orbit_eV": 2.38, "least_direct_gap_with_spin_orbit_eV": 2.38, "dimensions_of_bonding": 3, "is_polar": false, "nearest_neighbours_Å": {"N–O": 1.25, "Te–O": 1.93, "Ag–O": 2.33}, "neighbours": {"Ag": "6 O (2 at 2.33, 2 at 2.52 and 2 at 2.71 Å) [2 more O at 3.06 Å]", "N": "3 O (2 at 1.25 and 1 at 1.27 Å)", "Te": "4 O (2 at 1.93 and 2 at 2.09 Å)", "O1": "1 N at 1.27 Å and 2 Ag at 2.71 Å", "O2": "1 N at 1.25 Å and 1 Ag at 2.52 Å (N–O–Ag 127°)", "O3": "2 Te at 1.93 and 2.09 Å (104° apart) and 1 Ag at 2.33 Å"}, "lowest_mixture_of_other_formulas": [{"formula": "AgNO3", "space_group": "Pbca", "share_of_atoms": 0.375, "formation_energy_eV_per_atom": -0.3, "structure_is_from": "the Materials Project"}, {"formula": "TeO3", "space_group": "R-3c", "share_of_atoms": 0.3, "formation_energy_eV_per_atom": -0.932, "structure_is_from": "the Materials Project"}, {"formula": "Ag2Te2O7", "space_group": "Imma", "share_of_atoms": 0.275, "formation_energy_eV_per_atom": -0.772, "structure_is_from": "the Materials Project"}, {"formula": "N2", "space_group": "Pa-3", "share_of_atoms": 0.05, "formation_energy_eV_per_atom": -0.016, "structure_is_from": "the Materials Project"}], "energy_above_that_mixture_meV_per_atom": 15}, "measured": ["Measured at an unlisted temperature: a = 5.667 Å, b = 14.202 Å and c = 5.232 Å (Acta Crystallographica C 44, 427, 1988; COD 2018855). The relaxed volume is 0.4% smaller. In the measured cell, the relaxed fractional coordinates put every atom within 0.10 Å of its measured place.", "Measured: volume 13.16 Å³/atom (diffraction)."], "structure": {"cell": {"a": 5.561, "b": 14.187, "c": 5.316}, "sites": [["Ag", "4c", 0, 0.1168, 0.25], ["N", "4c", 0, 0.7567, 0.25], ["Te", "4c", 0, 0.4381, 0.25], ["O", "4c", 0, 0.846, 0.25], ["O", "8d", 0.144, 0.2864, 0.6113], ["O", "8d", 0.2056, 0.4772, 0.9369]], "relaxed_in": "r²SCAN", "before_relaxation": {"source": "a measured one from the Crystallography Open Database", "space_group": "Pbcn", "cell": {"a": 5.667, "b": 14.202, "c": 5.232}, "sites": [["Ag", "4c", 0, 0.1143, 0.25], ["N", "4c", 0, 0.7594, 0.25], ["Te", "4c", 0, 0.4385, 0.25], ["O", "4c", 0, 0.8488, 0.25], ["O", "8d", 0.1329, 0.2832, 0.6004], ["O", "8d", 0.2019, 0.4777, 0.9373]]}}, "notes_on_the_results": {"notes": ["Through its 6 O, Ag shares corners with 2 Ag (Ag–O–Ag 158°), 4 N and 4 Te. Through its 3 O, N shares corners with 4 Ag. Through its 4 O, Te shares edges with 2 Te, and corners with 4 Ag.", "The strongest bonds, judged by their lengths, form layers, but the longer bonds between those add up to enough for the network to count as three-dimensional. They wouldn't if all were about 0.1 Å longer, so calling it three-dimensional says little about how firmly the layers hold.", "The relaxed crystal is itself among the listed phases, one from the Materials Project, and the Materials Project or the COD lists a sample in its space group.", "No moments survive from a start with parallel spins.", "The band gap is direct, at a point near k = (0.48, 0.08, 0). Here k is in the reciprocal axes of the conventional cell."]}, "run_times": {"relaxation_and_ground_state": ["The learned potential PET-MAD, first guess at the structure, which DFT may not use (32 atoms): 15 s on 4 vCPUs (Intel Xeon).", "r²SCAN single point, 2 runs (32 atoms): 16 s (18 k-points) and 27 s (24 k-points, spin-polarised) on 4 vCPUs (AMD EPYC).", "r²SCAN relaxation, 2 runs (32 atoms): 15 s (100 k-points, 2 steps) and 18 s (24 k-points, 9 steps) on 16 vCPUs (AMD EPYC).", "r²SCAN single point with band energies (32 atoms, 24 k-points, bands at 40 k-points): 19 s on 16 vCPUs (AMD EPYC).", "r²SCAN single point with band energies, 2 runs (32 atoms, 24 k-points): 20 s (bands at 5 k-points) and 24 s (bands at 7 k-points) on 4 vCPUs (AMD EPYC).", "r²SCAN+SOC single point with band energies, 2 runs (32 atoms, 18 k-points, bands at 14 k-points): 25 to 31 s each on 16 vCPUs (AMD EPYC).", "Together these used 36 vCPU-minutes."]}}